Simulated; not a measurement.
{"formula": "Rb2KCrF6", "space_group": "Fm-3m", "property": "orbital make-up of the electronic states", "method": {"name": "r²SCAN+U (U = 1 eV on Cr), with Löwdin's projections of the states", "program": "our DFT code", "known_error": "In our tests on eleven compounds of Cr to Ni, VASP's U, which acts on other orbitals than our DFT code's, gave the d states 1 to 9 points more of the valence edge, in one made the lowest empty state another band's, and moved the d states' centre up by up to 0.4 eV and the anion's p down by up to 0.6 in the five where those were compared, while another choice of orbitals often changes a share by 10 to 60% of itself."}, "notes": ["Our DFT code projects the states on free atoms' orbitals, made orthogonal by Löwdin's method, and our own script averages over energy, so counts and shares are approximate.", "A shell's centre is the mean energy of the middle 80% of its filled states, over all its element's atoms, and its marks are the means around their 10% and 90% points. Its count includes its share of the bonds, so a formally empty shell has one too.", "What a shell has below the lowest energy that is counted, as in the 2s bands of N, O and F, is left out, so its count can be short.", "Energies are from the valence-band top, and states are counted down to −12 eV, or −17 for Rb 4p and K 3p. A shell may have gaps between its marks, so its centre is a mean and needn't be a level. Weight in a distant band can pull a mark far out, and the centre too.", "The U lowers the filled states of the shell that it acts on and raises the empty ones, so these figures depend on its size.", "The shares of the highest filled and the lowest empty state are means over any states that are degenerate with them. Those within 0.3 eV can differ, since a flatter band nearby can outweigh that state.", "The rest of the states lies in shells that aren't named, such as most elements' outer s, or in no orbital, as between the atoms. Most metals' empty p shells aren't projected on, so their neighbours' counts and shares take in part of that weight.", "These states are calculated without spin–orbit coupling, which would split Rb 4p.", "The remaining notes are on the crystal's structure and ground state.", "In our tests on five chlorides and bromides, the gap in r²SCAN with a U was up to 1.5 eV too narrow. We have tested no fluoride, whose gap may be several eV too narrow.", "r²SCAN+U can choose the wrong magnetic order, or give one to a crystal that really has none."], "caution": "The crystal's structure or ground state is in some doubt; see the notes after the results.", "values": {"filled_shells": {"Rb 4p": {"electrons_per_atom": 6.0, "centre_eV": -9.42, "lower_mark_eV": -9.5, "upper_mark_eV": -9.3}, "K 3p": {"electrons_per_atom": 6.0, "centre_eV": -11.41, "lower_mark_eV": -11.4, "upper_mark_eV": -11.2}, "Cr 3d": {"electrons_per_atom": 3.9, "centre_eV": -1.99, "lower_mark_eV": -4.6, "upper_mark_eV": 0.0}, "F 2p": {"electrons_per_atom": 5.7, "centre_eV": -3.43, "lower_mark_eV": -4.6, "upper_mark_eV": -2.5}}, "shares_within_0.3_eV_of_the_valence_band_top_percent": {"Cr 3d": 70, "F 2p": 26, "the rest": 4}, "shares_within_0.3_eV_of_the_conduction_band_bottom_percent": {"Cr 3d": 73, "F 2p": 20, "the rest": 7}, "shares_of_the_highest_filled_state_percent": {"Cr 3d": 70, "F 2p": 27, "the rest": 3}, "shares_of_the_lowest_empty_state_percent": {"Cr 3d": 74, "F 2p": 17, "the rest": 9}, "other_spins_edge_below_the_valence_band_top_eV": 2.36, "other_spins_edge_above_the_conduction_band_bottom_eV": 0.77, "top_and_bottom_have_opposite_spins": false}, "structure": {"cell": {"a": 8.814}, "sites": [["Rb", "8c", 0.25, 0.25, 0.25], ["K", "4a", 0, 0, 0], ["Cr", "4b", 0.5, 0.5, 0.5], ["F", "24e", 0.2829, 0, 0]], "relaxed_in": "r²SCAN+U (U = 1 eV on Cr)", "starting_structure": "a measured one from the Crystallography Open Database"}, "ground_state": {"method": "r²SCAN+U", "program": "our DFT code", "energy_above_hull_meV_per_atom": 0, "magnetic_order": "ferromagnetic", "kind_of_order_is_decided_in_this_method": false}, "notes_on_the_results": {"notes": ["The highest energy at which Rb 4p holds most of the states is −9.29 eV, and the next band begins 4.25 eV above that. The highest energy at which K 3p holds most of the states is −11.34 eV, and the next band begins 1.75 eV above that.", "The remaining notes are on the crystal's structure and ground state.", "The magnetic order is undecided, since the lowest states are too close to rank with confidence."]}, "run_times": {"this_property": ["Our DFT code, r²SCAN+U single point with density of states (10 atoms, 5×5×5 k-mesh, 11×11×11 k-mesh for the density of states, spin-polarised): 11 s on 16 vCPUs (AMD EPYC)."]}}